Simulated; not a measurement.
{"formula": "NiPd2Cu", "space_group": "P4/mmm", "property": "relaxed structure and formation energy", "method": {"name": "r²SCAN", "program": "dft", "known_error": "On magnetic metals in our tests, it missed measured formation enthalpies by 0.08 eV per atom and volumes by 2% on average. Its competing phases and elements may have used any of our builds. Put on one zero, their energies agreed within 0.13 meV per atom in nine of ten, but about one magnetic run in fifty ended in another state."}, "notes": ["A learned potential took the relaxation's first steps, and DFT finished it. No distortion of lower symmetry was looked for, except any that an order of spins or orbitals brings, so the crystal may be unstable against one.", "The hull is built from a list of measured and predicted phases of these elements, in the same method. Most of those were relaxed by a learned potential and then loosely by DFT, which in a few left the potential's cell as it was.", "In our tests the cohesive energies of 22 transition metals missed by 0.4 eV per atom on average, and a compound carries its elements' errors in proportion.", "The states at the Fermi level are averaged over about 0.1 eV.", "The formation energy is relative to ferromagnetic fcc Ni, fcc Pd (ferromagnetic in r²SCAN, unlike the real metal; the moments lower that metal by about 10 meV per Pd atom) and fcc Cu.", "r²SCAN can give a metal moments that are too large, or that the real one lacks, and can choose the wrong order."], "caution": "Some of these results are doubtful; see the notes after them.", "structure": {"cell": {"a": 3.885, "c": 3.468}, "sites": [["Ni", "1a", 0, 0, 0], ["Pd", "2e", 0, 0.5, 0.5], ["Cu", "1c", 0.5, 0.5, 0]], "relaxed_in": "r²SCAN", "before_relaxation": {"source": "a calculated one from the Alexandria database", "space_group": "P4/mmm", "cell": {"a": 3.859, "c": 3.512}, "sites": [["Ni", "1a", 0, 0, 0], ["Pd", "2e", 0, 0.5, 0.5], ["Cu", "1c", 0.5, 0.5, 0]]}}, "values": {"formation_energy_eV_per_atom": -0.027, "energy_above_hull_meV_per_atom": 43, "cohesive_energy_eV_per_atom": 4.21, "band_gap_eV": 0.0, "states_at_fermi_level_per_eV_per_atom": 0.67, "unenhanced_sommerfeld_coefficient_mJ_per_K2_per_mol_of_atoms": 1.59, "density_g_per_cm3": 10.63, "volume_Å3_per_atom": 13.09, "magnetic_order": "ferromagnetic", "kind_of_order_is_decided_in_this_method": true, "net_moment_μB_per_formula_unit": 1.32, "dimensions_of_bonding": 3, "is_polar": false, "nearest_neighbours_Å": {"Ni–Pd": 2.6, "Pd–Cu": 2.6}, "neighbours": {"Ni": "8 Pd at 2.60 Å and 4 Cu at 2.75 Å [cuboctahedron]", "Pd": "4 Ni at 2.60 Å, 4 Cu at 2.60 Å and 4 Pd at 2.75 Å [cuboctahedron]", "Cu": "8 Pd at 2.60 Å and 4 Ni at 2.75 Å [cuboctahedron]"}, "shortest_distances_of_other_pairs_Å": {"Ni–Ni": 3.47, "Cu–Cu": 3.47}, "lowest_mixture_of_other_formulas": [{"formula": "PdCu", "space_group": "Pm-3m", "share_of_atoms": 0.5, "formation_energy_eV_per_atom": -0.124, "structure_is_from": "the Materials Project"}, {"formula": "NiPd3", "space_group": "P4/mmm", "share_of_atoms": 0.333, "formation_energy_eV_per_atom": -0.023, "structure_is_by_analogy": true}, {"formula": "Ni", "share_of_atoms": 0.167}], "energy_above_that_mixture_meV_per_atom": 43}, "notes_on_the_results": {"notes": ["Another structure of this formula, one built by analogy with a form of MnPd₂Cu, in space group Fm-3m, lies 3 meV per atom above the crystal, which counts as a tie, and has nearly the same volume."]}, "run_times": {"relaxation_and_ground_state": ["The learned potential PET-OMat, first guess at the structure, which DFT may not use (4 atoms): 12 s on 4 vCPUs (AMD EPYC).", "r²SCAN single point, 14 runs: from 3 s (4 atoms, 588 k-points, light settings) to 26 s (16 atoms, 196 k-points, spin-polarised, light settings) on 4 vCPUs (AMD EPYC), summing to 2.0 min.", "r²SCAN single point, 3 runs (spin-polarised): from 14 s (16 atoms, 150 k-points, light settings) to 22 s (16 atoms, 160 k-points, light settings) on 16 vCPUs (AMD EPYC), summing to 54 s.", "r²SCAN relaxation (4 atoms, 686 k-points, spin-polarised, 5 steps): 13 s on 4 vCPUs (Intel Xeon).", "r²SCAN relaxation, 3 runs (spin-polarised): from 15 s (4 atoms, 4,056 k-points, 5 steps) to 26 s (8 atoms, 2,028 k-points, 6 steps) on 16 vCPUs, summing to 66 s.", "r²SCAN single point with band energies (4 atoms, 4,056 k-points, bands at 356 k-points, spin-polarised): 13 s on 16 vCPUs (AMD EPYC).", "Together these used 45 vCPU-minutes."]}}